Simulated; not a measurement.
{"formula": "Ti4TaFe", "space_group": "C2/m", "property": "relaxed structure and formation energy", "method": {"name": "r²SCAN", "program": "dft", "known_error": "On magnetic metals in our tests, it missed measured formation enthalpies by 0.08 eV per atom and volumes by 2% on average. Its competing phases and elements may have used any of our builds. Put on one zero, their energies agreed within 0.13 meV per atom in nine of ten, but about one magnetic run in fifty ended in another state."}, "notes": ["A learned potential took the relaxation's first steps, and DFT finished it. No distortion of lower symmetry was looked for, except any that an order of spins or orbitals brings, so the crystal may be unstable against one.", "The values with spin–orbit coupling rest on a further run, with no atom moved and the spins started along c. All the others leave it out.", "The hull is built from a list of measured and predicted phases of these elements, in the same method. Most of those were relaxed by a learned potential and then loosely by DFT, which in a few left the potential's cell as it was.", "In our tests the cohesive energies of 22 transition metals missed by 0.4 eV per atom on average, and a compound carries its elements' errors in proportion.", "The states at the Fermi level are averaged over about 0.1 eV.", "A label such as Ti1 counts that element's sites, in the structure's order.", "The formation energy is relative to ω-Ti (lower in r²SCAN than its usual form), bcc Ta and ferromagnetic bcc Fe.", "Our list of phases has no other structure of this formula, so none was compared.", "r²SCAN puts the magnetic metals Cr, Fe and Co too low in energy beside many of their compounds, so one that has been made can seem unstable, most of all where that element is among its competing phases. In our tests, the formation energies of CoSb, Co₂P, Zr₂Co, HfCo₂, FeGe, FeSi and Cr₃Si lay about 0.1 to 0.2 eV per atom above measured ones, but those of Pt's alloys with Cr or Fe (CrPt₃, FePt, FePt₃ and Fe₃Pt) lay about as far below.", "r²SCAN can give a metal moments that are too large, or that the real one lacks, and can choose the wrong order."], "caution": "Some of these results are doubtful; see the notes after them.", "values": {"formation_energy_eV_per_atom": -0.008, "energy_above_hull_meV_per_atom": 70, "cohesive_energy_eV_per_atom": 5.23, "band_gap_eV": 0.0, "states_at_fermi_level_per_eV_per_atom": 0.89, "unenhanced_sommerfeld_coefficient_mJ_per_K2_per_mol_of_atoms": 2.1, "density_g_per_cm3": 7.52, "volume_Å3_per_atom": 15.77, "magnetic_order": "ferrimagnetic", "kind_of_order_is_decided_in_this_method": false, "net_moment_μB_per_formula_unit": 0.47, "formation_energy_with_spin_orbit_eV_per_atom": -0.011, "band_gap_with_spin_orbit_eV": 0.0, "states_at_fermi_level_with_spin_orbit_per_eV_per_atom": 0.91, "dimensions_of_bonding": 3, "is_polar": false, "nearest_neighbours_Å": {"Ti–Fe": 2.43, "Ti–Ti": 2.65, "Ta–Fe": 2.72}, "neighbours": {"Ti1": "1 Fe at 2.43 Å, 7 Ti at 2.65 to 2.99 Å and 3 Ta (2 at 2.85 and 1 at 3.08 Å)", "Ti2": "8 Ti at 2.66 to 2.99 Å, 2 Fe at 2.68 Å and 3 Ta (1 at 2.84 and 2 at 3.10 Å)", "Ta": "2 Fe at 2.72 Å and 12 Ti at 2.84 to 3.10 Å", "Fe": "6 Ti (2 at 2.43 and 4 at 2.68 Å) and 2 Ta at 2.72 Å"}, "lowest_mixture_of_other_formulas": [{"formula": "Ti", "share_of_atoms": 0.5}, {"formula": "TiFe", "space_group": "Pm-3m", "share_of_atoms": 0.333, "formation_energy_eV_per_atom": -0.228, "structure_is_from": "the Materials Project"}, {"formula": "Ta", "space_group": "P-42_1m", "share_of_atoms": 0.167, "formation_energy_eV_per_atom": -0.01, "lies_below_the_elements_reference": true, "structure_is_from": "the Materials Project"}], "energy_above_that_mixture_meV_per_atom": 70}, "structure": {"cell": {"a": 9.352, "b": 4.471, "c": 5.444, "beta": 123.75}, "sites": [["Ti", "4i", 0.2989, 0, 0.6573], ["Ti", "4i", 0.3504, 0, 0.1901], ["Ta", "2a", 0, 0, 0], ["Fe", "2c", 0, 0, 0.5]], "relaxed_in": "r²SCAN", "before_relaxation": {"source": "a calculated one from the Alexandria database", "space_group": "C2/m", "cell": {"a": 9.388, "b": 4.476, "c": 5.465, "beta": 124.13}, "sites": [["Ti", "4i", 0.3011, 0, 0.6598], ["Ti", "4i", 0.3488, 0, 0.1899], ["Ta", "2a", 0, 0, 0], ["Fe", "2c", 0, 0, 0.5]]}}, "notes_on_the_results": {"notes": ["The magnetic order is undecided, since the lowest states are too close to rank with confidence."]}, "run_times": {"relaxation_and_ground_state": ["The learned potential PET-OMat, first guess at the structure, which DFT may not use (6 atoms): 9 s on 4 vCPUs (AMD EPYC).", "r²SCAN single point, 3 runs (6 atoms): from 9 s (384 k-points, light settings) to 19 s (384 k-points, spin-polarised, light settings) on 4 vCPUs (AMD EPYC), summing to 44 s.", "r²SCAN single point, 15 runs (spin-polarised): from 12 s (12 atoms, 144 k-points, light settings) to 3.9 min (24 atoms, 288 k-points) on 16 vCPUs (AMD EPYC), summing to 9.1 min.", "r²SCAN relaxation, 6 runs (spin-polarised): from 23 s (6 atoms, 420 k-points, 7 steps) to 1.9 min (24 atoms, 112 k-points, 6 steps) on 16 vCPUs (AMD EPYC), summing to 5.3 min.", "r²SCAN single point, 2 runs (6 atoms, 288 k-points, spin-polarised, light settings): 41 to 45 s each on 4 vCPUs (AMD EPYC).", "r²SCAN single point with band energies (6 atoms, 972 k-points, bands at 614 k-points, spin-polarised): 26 s on 16 vCPUs (AMD EPYC).", "r²SCAN single point with density of states (6 atoms, 240 k-points, 1,920-point k-mesh for the density of states, spin-polarised): 13 s on 16 vCPUs (AMD EPYC).", "r²SCAN+SOC single point with density of states (6 atoms, 240 k-points, 1,920-point k-mesh for the density of states): 41 s on 16 vCPUs (AMD EPYC).", "Together these used 4.3 vCPU-hours."]}}